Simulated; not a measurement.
{"series": "Exchange of SiMe3 in Te(SiMe3)2 with a co-reactant, in the gas", "what_changes": "the co-reactant", "about": "These values are gathered from the members' own records, and the series may have further members that aren't given here. A pair of members is compared in the methods that have both. The methods disagree on it if two put it in opposite orders, each by more than any stated margin, and it's otherwise too close to tell if one is within that margin. Signs are counted likewise. A percentage is null where the mean size is within the margin. Agreement between methods doesn't show that they're right.", "quantities": [{"quantity": "the reaction's enthalpy at 298 K, in kJ/mol", "methods_and_checks": ["Single points, in Gaussian bases, on PBE0-D3(BJ) structures, with shared vibrational and spin–orbit terms. CCSD(T) is in a triple-zeta basis, with MP2's correction to quadruple zeta. A member may never have been made. The check that follows covers only the members that are marked as within it. On 30 measured exchange enthalpies (nearly all the mean, per ligand, of replacing all of a centre's halides, methyls or hydrides with HF or water), ωB97M-V is off by a mean of 5 kJ/mol (11%), and passes the marks that were set beforehand."], "members": [{"member": "HF, which leaves F on the centre and gives H–SiMe3", "ωB97M-V": 117.9, "PBE0-D3(BJ)": 133.8, "r²SCAN-D4": 117.6, "ωB97M(2)": 124.6, "CCSD(T)": 134.9}, {"member": "NH3, which leaves NH2 on the centre and gives H–SiMe3", "ωB97M-V": 133.3, "PBE0-D3(BJ)": 141.9, "r²SCAN-D4": 133.5, "ωB97M(2)": 135.0, "CCSD(T)": 135.7}, {"member": "H2O, which leaves OH on the centre and gives H–SiMe3", "ωB97M-V": 138.4, "PBE0-D3(BJ)": 149.8, "r²SCAN-D4": 136.5, "ωB97M(2)": 140.8, "CCSD(T)": 145.8}], "agreement": {"margin": 4.0, "all methods": {"on_each_member's_sign": {"agree": 3, "disagree": 0}, "on_each_pair's_order": {"agree": 1, "disagree": 0, "too_close_to_tell": 2}}, "PBE0-D3(BJ) against ωB97M-V": {"on_each_member's_sign": {"agree": 3, "disagree": 0}, "on_each_pair's_order": {"agree": 3, "disagree": 0}, "mean_difference": 12.0, "mean_absolute_difference_as_percent_of_the_mean_size": 9.2, "mean_absolute_difference_in_changes_between_members_as_percent_of_their_mean_size": 35.6}, "r²SCAN-D4 against ωB97M-V": {"on_each_member's_sign": {"agree": 3, "disagree": 0}, "on_each_pair's_order": {"agree": 2, "disagree": 0, "too_close_to_tell": 1}, "mean_difference": -0.667, "mean_absolute_difference_as_percent_of_the_mean_size": 0.6, "mean_absolute_difference_in_changes_between_members_as_percent_of_their_mean_size": 10.2}, "ωB97M(2) against ωB97M-V": {"on_each_member's_sign": {"agree": 3, "disagree": 0}, "on_each_pair's_order": {"agree": 3, "disagree": 0}, "mean_difference": 3.6, "mean_absolute_difference_as_percent_of_the_mean_size": 2.8, "mean_absolute_difference_in_changes_between_members_as_percent_of_their_mean_size": 24.4}, "CCSD(T) against ωB97M-V": {"on_each_member's_sign": {"agree": 3, "disagree": 0}, "on_each_pair's_order": {"agree": 2, "disagree": 0, "too_close_to_tell": 1}, "mean_difference": 8.93, "mean_absolute_difference_as_percent_of_the_mean_size": 6.9, "mean_absolute_difference_in_changes_between_members_as_percent_of_their_mean_size": 71.2}}}, {"quantity": "the saddle point's enthalpy over the separate reactants at 298 K, in kJ/mol", "methods_and_checks": ["Single points, in Gaussian bases, on PBE0-D3(BJ) structures, with shared vibrational and spin–orbit terms. CCSD(T) is in a triple-zeta basis, with MP2's correction to quadruple zeta. A member may never have been made. The check that follows covers only the members that are marked as within it. A check on 9 measured activation energies (of β-hydride elimination from alkyls of B, Al and Ga, and of the decay of SiH4, Si2H6 and GeH4) missed its marks, as only 5 gave a saddle in PBE0. With ωB97M-V added for such saddles, 9 of the same cases give one, and ωB97M-V is off by a mean of 10 kJ/mol (6.3%), and most on Si2H6, whose saddle lies under its products. Its changes between like molecules are 83% off, and too few are clear for a verdict. Any complex of the two reactants isn't calculated here. Where a Lewis acid meets a base such as NH3 or H2O, the barrier from their complex can be higher by 100 kJ/mol or more."], "members": [{"member": "NH3, which leaves NH2 on the centre and gives H–SiMe3", "ωB97M-V": 319.2, "PBE0-D3(BJ)": 295.1, "r²SCAN-D4": 288.5, "ωB97M(2)": 320.9, "CCSD(T)": 316.0}, {"member": "H2O, which leaves OH on the centre and gives H–SiMe3", "ωB97M-V": 311.4, "PBE0-D3(BJ)": 294.6, "r²SCAN-D4": 278.9, "ωB97M(2)": 313.9, "CCSD(T)": 313.2}], "agreement": {"margin": 4.0, "all methods": {"on_each_member's_sign": {"agree": 2, "disagree": 0}, "on_each_pair's_order": {"agree": 0, "disagree": 0, "too_close_to_tell": 1}}, "PBE0-D3(BJ) against ωB97M-V": {"on_each_member's_sign": {"agree": 2, "disagree": 0}, "on_each_pair's_order": {"agree": 0, "disagree": 0, "too_close_to_tell": 1}, "mean_difference": -20.4, "mean_absolute_difference_as_percent_of_the_mean_size": 6.5, "mean_absolute_difference_in_changes_between_members_as_percent_of_their_mean_size": 93.6}, "r²SCAN-D4 against ωB97M-V": {"on_each_member's_sign": {"agree": 2, "disagree": 0}, "on_each_pair's_order": {"agree": 1, "disagree": 0}, "mean_difference": -31.6, "mean_absolute_difference_as_percent_of_the_mean_size": 10.0, "mean_absolute_difference_in_changes_between_members_as_percent_of_their_mean_size": 23.1}, "ωB97M(2) against ωB97M-V": {"on_each_member's_sign": {"agree": 2, "disagree": 0}, "on_each_pair's_order": {"agree": 1, "disagree": 0}, "mean_difference": 2.1, "mean_absolute_difference_as_percent_of_the_mean_size": 0.7, "mean_absolute_difference_in_changes_between_members_as_percent_of_their_mean_size": 10.3}, "CCSD(T) against ωB97M-V": {"on_each_member's_sign": {"agree": 2, "disagree": 0}, "on_each_pair's_order": {"agree": 0, "disagree": 0, "too_close_to_tell": 1}, "mean_difference": -0.7, "mean_absolute_difference_as_percent_of_the_mean_size": 0.8, "mean_absolute_difference_in_changes_between_members_as_percent_of_their_mean_size": 64.1}}}]}